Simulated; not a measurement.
{"material": "amorphous Al₀.₇Sm₀.₃O₁.₅ on SiGe", "family": "amorphous insulators on silicon, germanium and other cubic channels", "design": {"channel": "SiGe", "host": "Al", "guest": "Sm", "share": 0.3, "nitrogen": 0}, "what": "one periodic stack of amorphous Al₀.₇Sm₀.₃O₁.₅ and SiGe(001), with two interfaces", "formula": "Al35Sm15Ge44O91Si44", "method": "A stack is periodic, with two abrupt interfaces on SiGe(001), and has no native oxide, interlayer, hydrogen or fixed charge. The insulator has just enough extra anions to take the electrons of the faces' cut bonds. The channel is an unstrained, ordered cell of eight atoms, and not a random alloy. The insulator was melted and quenched between the faces by the learned potential PET-MAD, with every mass set to 25 u, under restraints that keep the channel whole, its back bonds free of anions, the anions apart and the film unpolarised. Then r²SCAN relaxed it for up to about eight steps at one k-point, with the channel's inner planes held, and lined up the two sides by the potentials at their atoms. The insulator's edges are medians over 6 cells of the glass alone, which PET-MAD quenched and r²SCAN relaxed. They are from PBE0 with 1/ε∞ of exact exchange, in one snapshot of PET-MAD's zero-point and 300 K vibrations. The channel's edges are HSE06's at r²SCAN's lattice, with the valence edge raised as spin–orbit coupling raises r²SCAN's. The code is our DFT code, but for the channel's lattice and spin–orbit shift and the glass's ε∞, which are VASP's.", "check_against_measurements": {"summary": "This method failed its check, against internal photoemission from one group on 12 channels and photoemission from seven groups on silicon. Between channels, a change in the insulator's conduction edge over the channel's valence edge was 0.68 eV off (root mean square), where 0.5 was allowed and predicting no change gives 0.70. A change of insulator was 0.69 eV off for electrons, against 0.64, and 0.87 for holes, against 0.92. Without silica, both were about twice as far off as predicting no change. Against internal photoemission, the conduction edges of insulators other than silica lay 0.5 eV too low on silicon, on average, and 0.5 eV too high on germanium. Barriers for holes were 0.7 eV too high on average, and Al₂O₃'s and HfO₂'s on silicon 0.9 to 2.3 eV too high. Nine of the alloy channels weren't compared, SiGe among them. The channel's gap, which the barrier for electrons subtracts, is unchecked, as are the density, the permittivity and the bonds.", "properties": {}}, "known_limit": "Where our DFT code holds a lanthanide's 4f shell in the core, it uses pslibrary's PAW files with an added f projector. That projector was set by agreement with VASP, so a repeat in VASP isn't wholly independent.", "caveats": ["The potential feels no long-range field, and it sets where the ions near the interface end up, and so the interface's dipole. Melting eight pairs again in r²SCAN moved their mean barriers by up to 0.7 eV, and the standard errors leave that out.", "A stack has a gap if r²SCAN gives it over 0.3 eV at its one k-point. The others are averaged in, and the mean is unsound if they are the majority.", "The learned potential treated Sm as Y. DFT has Sm with its 4f shell in the core, so the edges leave out any 4f levels.", "By our own rule, a cell is partly crystallised if its cations' strongest Bragg peak is over half a perfect crystal's. Glassy ones have 0.15 to 0.4 of it, and some lie between.", "The hybrid's gaps of these glasses can miss those of real films by about 2 eV either way. Silica's is 9.9 eV against a measured 8.9 (Afanas'ev and Stesmans, 2000)."], "this_stack": {"electron_barrier_ev": 2.039, "hole_barrier_ev": 3.664, "r2scan_gap_at_one_k_point_ev": 0.261}, "mean_of_all_stacks": {"electron_barrier_ev": 2.265, "hole_barrier_ev": 3.437, "percent_with_a_gap": 90.0}, "partly_crystallised": false, "strongest_bragg_peak_of_the_cations": 0.174, "mean_atom_of_the_channel_faces": {"bonds_to_insulator_anions": 2.125, "bonds_to_insulator_cations": 0.062, "bonds_along_the_face": 0.0, "share_with_under_four_bonds": 0.062}, "largest_force_left_ev_angstrom": 0.083, "quench_ps": 13.8, "structure_from_learned_potential": {"lattice_angstrom": [[11.106, 0.0, 0.0], [0.0, 11.106, 0.0], [0.0, 0.0, 30.783]], "sites_fractional": [["Si", 0.0852, 0.0014, 0.4682], ["Ge", 0.2418, 0.2452, 0.447], ["Si", 0.0143, 0.5146, 0.4436], ["Ge", 0.2392, 0.713, 0.4406], ["Si", 0.5154, 0.0214, 0.4532], ["Ge", 0.7486, 0.2121, 0.4528], ["Si", 0.5358, 0.5138, 0.4543], ["Ge", 0.7401, 0.7477, 0.4606], ["Si", 0.1173, 0.3725, 0.4012], ["Ge", 0.3857, 0.1278, 0.4049], ["Si", 0.1256, 0.878, 0.4068], ["Ge", 0.3929, 0.6042, 0.4024], ["Si", 0.6356, 0.3706, 0.4093], ["Ge", 0.8972, 0.0945, 0.4082], ["Si", 0.6234, 0.8779, 0.4087], ["Ge", 0.876, 0.6396, 0.4067], ["Si", 0.9943, 0.2423, 0.3607], ["Ge", 0.252, 0.0021, 0.3613], ["Si", 0.0033, 0.7552, 0.3611], ["Ge", 0.2475, 0.4961, 0.3588], ["Si", 0.5087, 0.255, 0.3616], ["Ge", 0.7469, 0.0002, 0.3617], ["Si", 0.504, 0.7518, 0.3619], ["Ge", 0.7522, 0.5022, 0.3625], ["Si", 0.1223, 0.125, 0.3157], ["Ge", 0.3778, 0.375, 0.3157], ["Si", 0.1223, 0.625, 0.3157], ["Ge", 0.3778, 0.875, 0.3157], ["Si", 0.6223, 0.125, 0.3157], ["Ge", 0.8778, 0.375, 0.3157], ["Si", 0.6223, 0.625, 0.3157], ["Ge", 0.8778, 0.875, 0.3157], ["Si", 0.0027, 0.0, 0.2706], ["Ge", 0.2472, 0.25, 0.2706], ["Si", 0.0027, 0.5, 0.2706], ["Ge", 0.2472, 0.75, 0.2706], ["Si", 0.5027, 0.0, 0.2706], ["Ge", 0.7472, 0.25, 0.2706], ["Si", 0.5027, 0.5, 0.2706], ["Ge", 0.7472, 0.75, 0.2706], ["Si", 0.1223, 0.375, 0.2255], ["Ge", 0.3778, 0.125, 0.2255], ["Si", 0.1223, 0.875, 0.2255], ["Ge", 0.3778, 0.625, 0.2255], ["Si", 0.6223, 0.375, 0.2255], ["Ge", 0.8778, 0.125, 0.2255], ["Si", 0.6223, 0.875, 0.2255], ["Ge", 0.8778, 0.625, 0.2255], ["Si", 0.0027, 0.25, 0.1804], ["Ge", 0.2472, 0.0, 0.1804], ["Si", 0.0027, 0.75, 0.1804], ["Ge", 0.2472, 0.5, 0.1804], ["Si", 0.5027, 0.25, 0.1804], ["Ge", 0.7472, 0.0, 0.1804], ["Si", 0.5027, 0.75, 0.1804], ["Ge", 0.7472, 0.5, 0.1804], ["Si", 0.1223, 0.125, 0.1353], ["Ge", 0.3778, 0.375, 0.1353], ["Si", 0.1223, 0.625, 0.1353], ["Ge", 0.3778, 0.875, 0.1353], ["Si", 0.6223, 0.125, 0.1353], ["Ge", 0.8778, 0.375, 0.1353], ["Si", 0.6223, 0.625, 0.1353], ["Ge", 0.8778, 0.875, 0.1353], ["Si", 0.0018, 0.0031, 0.0889], ["Ge", 0.2429, 0.2529, 0.0871], ["Si", 0.0028, 0.5051, 0.0886], ["Ge", 0.253, 0.7484, 0.09], ["Si", 0.4945, 0.0076, 0.0914], ["Ge", 0.7467, 0.2456, 0.0903], ["Si", 0.5023, 0.4991, 0.0858], ["Ge", 0.7428, 0.7537, 0.088], ["Si", 0.1127, 0.3803, 0.0392], ["Ge", 0.4042, 0.1559, 0.0447], ["Si", 0.1348, 0.8816, 0.0464], ["Ge", 0.3858, 0.6387, 0.0393], ["Si", 0.616, 0.3561, 0.042], ["Ge", 0.8904, 0.1435, 0.0429], ["Si", 0.6067, 0.8815, 0.0455], ["Ge", 0.8892, 0.6436, 0.043], ["Si", 0.9921, 0.2836, 0.9795], ["Ge", 0.2826, 0.0045, 0.0057], ["Si", 0.0244, 0.766, 0.9959], ["Ge", 0.2229, 0.5427, 0.9969], ["Si", 0.5634, 0.2728, 0.97], ["Ge", 0.7189, 0.0327, 0.008], ["Si", 0.4874, 0.7846, 0.99], ["Ge", 0.7701, 0.4814, 0.0105], ["O", 0.8894, 0.0666, 0.7296], ["Al", 0.0251, 0.6847, 0.5906], ["O", 0.4356, 0.9291, 0.8857], ["O", 0.4709, 0.1019, 0.5801], ["Sm", 0.862, 0.3193, 0.8096], ["O", 0.017, 0.7817, 0.6371], ["Al", 0.6537, 0.6197, 0.929], ["Al", 0.0895, 0.0805, 0.631], ["Al", 0.3247, 0.8741, 0.5175], ["O", 0.816, 0.2488, 0.5054], ["O", 0.7548, 0.4575, 0.6499], ["O", 0.4849, 0.163, 0.8624], ["O", 0.2485, 0.0485, 0.8641], ["O", 0.7667, 0.7346, 0.6416], ["Al", 0.8034, 0.2578, 0.9162], ["Sm", 0.8984, 0.7899, 0.871], ["Al", 0.2314, 0.5774, 0.682], ["O", 0.0935, 0.323, 0.9425], ["O", 0.3212, 0.1234, 0.7902], ["Al", 0.3805, 0.4592, 0.613], ["O", 0.2543, 0.7091, 0.6443], ["O", 0.3918, 0.318, 0.5892], ["O", 0.8815, 0.3558, 0.8811], ["O", 0.2412, 0.4647, 0.6389], ["Al", 0.5243, 0.5642, 0.6896], ["O", 0.3368, 0.4087, 0.87], ["Sm", 0.2525, 0.8954, 0.91], ["Al", 0.1978, 0.4091, 0.8373], ["Al", 0.735, 0.0562, 0.7533], ["O", 0.3923, 0.698, 0.7742], ["O", 0.1168, 0.4947, 0.7092], ["Sm", 0.5942, 0.0301, 0.9098], ["Al", 0.6205, 0.8046, 0.6413], ["O", 0.8829, 0.6821, 0.8111], ["Sm", 0.5216, 0.8595, 0.7418], ["Al", 0.1812, 0.1186, 0.8183], ["O", 0.6573, 0.3177, 0.9308], ["O", 0.9172, 0.1711, 0.9493], ["O", 0.1683, 0.7193, 0.7154], ["O", 0.3045, 0.3035, 0.4951], ["O", 0.8693, 0.5719, 0.7075], ["O", 0.6405, 0.8582, 0.5874], ["O", 0.9076, 0.2981, 0.5762], ["Al", 0.1763, 0.6774, 0.8537], ["O", 0.9482, 0.7922, 0.5566], ["Al", 0.9672, 0.9575, 0.7645], ["O", 0.7598, 0.9702, 0.956], ["O", 0.0141, 0.4297, 0.7877], ["O", 0.9405, 0.447, 0.4815], ["Sm", 0.2503, 0.5079, 0.5207], ["Sm", 0.0703, 0.3635, 0.6163], ["Al", 0.404, 0.0465, 0.8349], ["Al", 0.372, 0.5389, 0.7696], ["O", 0.2021, 0.178, 0.6126], ["O", 0.7425, 0.1425, 0.8841], ["Sm", 0.2576, 0.0818, 0.7236], ["O", 0.9237, 0.9883, 0.8852], ["O", 0.1356, 0.5897, 0.4625], ["Al", 0.6374, 0.3661, 0.6274], ["O", 0.9405, 0.8143, 0.742], ["Sm", 0.542, 0.3561, 0.859], ["O", 0.3221, 0.9013, 0.7329], ["Al", 0.9089, 0.0039, 0.9407], ["O", 0.5404, 0.7206, 0.6799], ["O", 0.4329, 0.2751, 0.9469], ["O", 0.8729, 0.9188, 0.8102], ["O", 0.1503, 0.2591, 0.8437], ["O", 0.3953, 0.139, 0.6703], ["O", 0.2492, 0.4416, 0.783], ["Sm", 0.2607, 0.2304, 0.9142], ["O", 0.8494, 0.3139, 0.7283], ["O", 0.1052, 0.2387, 0.7314], ["O", 0.3728, 0.5725, 0.574], ["O", 0.6264, 0.6247, 0.4591], ["O", 0.9833, 0.8702, 0.9612], ["Al", 0.6323, 0.5403, 0.7854], ["O", 0.5608, 0.751, 0.945], ["O", 0.3102, 0.7322, 0.4914], ["O", 0.0996, 0.0289, 0.7809], ["O", 0.6911, 0.9043, 0.8647], ["Al", 0.8002, 0.0267, 0.8477], ["O", 0.9931, 0.1923, 0.6548], ["O", 0.6497, 0.3184, 0.5718], ["Sm", 0.8479, 0.8942, 0.6062], ["O", 0.1634, 0.7193, 0.7994], ["Sm", 0.971, 0.4998, 0.9136], ["O", 0.6611, 0.5452, 0.9771], ["Al", 0.2598, 0.7763, 0.7591], ["O", 0.7774, 0.1311, 0.802], ["Al", 0.775, 0.2205, 0.5629], ["Al", 0.2915, 0.7047, 0.5886], ["Al", 0.9554, 0.2032, 0.71], ["Al", 0.5538, 0.1176, 0.68], ["O", 0.7388, 0.0744, 0.5804], ["Al", 0.1232, 0.3872, 0.7497], ["Al", 0.1452, 0.8152, 0.6683], ["O", 0.5901, 0.9712, 0.6536], ["O", 0.4892, 0.4861, 0.801], ["Sm", 0.0091, 0.6317, 0.7568], ["O", 0.882, 0.3895, 0.9708], ["O", 0.2259, 0.0574, 0.9536], ["O", 0.5375, 0.5526, 0.8938], ["O", 0.1567, 0.6555, 0.5624], ["O", 0.2931, 0.5166, 0.9468], ["O", 0.6039, 0.128, 0.9771], ["O", 0.1013, 0.3933, 0.5452], ["Al", 0.3742, 0.5462, 0.9002], ["O", 0.7046, 0.4248, 0.8145], ["O", 0.5184, 0.4737, 0.6418], ["Al", 0.5951, 0.0105, 0.5943], ["O", 0.4787, 0.4561, 0.4973], ["O", 0.0969, 0.7812, 0.8841], ["O", 0.431, 0.9654, 0.4906], ["O", 0.9625, 0.9823, 0.4952], ["O", 0.6291, 0.236, 0.6569], ["O", 0.7126, 0.8977, 0.7495], ["O", 0.0958, 0.6485, 0.9729], ["Al", 0.7773, 0.4414, 0.7075], ["Al", 0.8002, 0.7909, 0.779], ["O", 0.0156, 0.0044, 0.5886], ["O", 0.1198, 0.5295, 0.864], ["Sm", 0.5213, 0.7817, 0.8481], ["O", 0.3282, 0.6846, 0.8742], ["O", 0.6483, 0.7008, 0.7899], ["O", 0.4757, 0.9264, 0.8054], ["O", 0.1726, 0.9362, 0.5092], ["O", 0.3394, 0.8439, 0.5716], ["O", 0.3722, 0.8756, 0.9758], ["O", 0.8067, 0.635, 0.9088], ["Sm", 0.4863, 0.2699, 0.5295], ["Al", 0.0338, 0.9196, 0.5412], ["Al", 0.3603, 0.1746, 0.6149], ["O", 0.9601, 0.5549, 0.6137], ["Al", 0.9567, 0.3496, 0.5251], ["O", 0.6351, 0.5035, 0.7272], ["O", 0.1456, 0.9762, 0.6707], ["O", 0.3753, 0.541, 0.7109], ["Al", 0.846, 0.5984, 0.6511], ["O", 0.6033, 0.1322, 0.475], ["O", 0.5904, 0.0864, 0.7331], ["O", 0.1263, 0.1404, 0.4645]]}, "structure_after_r2scan": {"lattice_angstrom": [[11.106, 0.0, 0.0], [0.0, 11.106, 0.0], [0.0, 0.0, 30.783]], "sites_fractional": [["Si", 0.0823, 0.9947, 0.4677], ["Ge", 0.2339, 0.2398, 0.4468], ["Si", 0.0078, 0.5143, 0.4451], ["Ge", 0.2345, 0.7122, 0.4425], ["Si", 0.5127, 0.0151, 0.4532], ["Ge", 0.7415, 0.2117, 0.4538], ["Si", 0.5272, 0.5105, 0.4557], ["Ge", 0.7323, 0.7409, 0.4681], ["Si", 0.1148, 0.3739, 0.4024], ["Ge", 0.3825, 0.1255, 0.4054], ["Si", 0.1224, 0.8744, 0.4057], ["Ge", 0.3889, 0.6058, 0.403], ["Si", 0.6306, 0.3703, 0.4088], ["Ge", 0.8815, 0.106, 0.4053], ["Si", 0.6225, 0.8686, 0.4112], ["Ge", 0.8676, 0.6423, 0.4095], ["Si", 0.9963, 0.2434, 0.3609], ["Ge", 0.2504, 0.9997, 0.3613], ["Si", 0.9978, 0.7493, 0.3615], ["Ge", 0.2462, 0.4947, 0.3592], ["Si", 0.5061, 0.2521, 0.3617], ["Ge", 0.7404, 0.9917, 0.3623], ["Si", 0.5032, 0.7512, 0.3623], ["Ge", 0.7527, 0.502, 0.3634], ["Si", 0.1223, 0.125, 0.3157], ["Ge", 0.3778, 0.375, 0.3157], ["Si", 0.1223, 0.625, 0.3157], ["Ge", 0.3778, 0.875, 0.3157], ["Si", 0.6223, 0.125, 0.3157], ["Ge", 0.8778, 0.375, 0.3157], ["Si", 0.6223, 0.625, 0.3157], ["Ge", 0.8778, 0.875, 0.3157], ["Si", 0.0027, 0.0, 0.2706], ["Ge", 0.2472, 0.25, 0.2706], ["Si", 0.0027, 0.5, 0.2706], ["Ge", 0.2472, 0.75, 0.2706], ["Si", 0.5027, 0.0, 0.2706], ["Ge", 0.7472, 0.25, 0.2706], ["Si", 0.5027, 0.5, 0.2706], ["Ge", 0.7472, 0.75, 0.2706], ["Si", 0.1223, 0.375, 0.2255], ["Ge", 0.3778, 0.125, 0.2255], ["Si", 0.1223, 0.875, 0.2255], ["Ge", 0.3778, 0.625, 0.2255], ["Si", 0.6223, 0.375, 0.2255], ["Ge", 0.8778, 0.125, 0.2255], ["Si", 0.6223, 0.875, 0.2255], ["Ge", 0.8778, 0.625, 0.2255], ["Si", 0.0027, 0.25, 0.1804], ["Ge", 0.2472, 0.0, 0.1804], ["Si", 0.0027, 0.75, 0.1804], ["Ge", 0.2472, 0.5, 0.1804], ["Si", 0.5027, 0.25, 0.1804], ["Ge", 0.7472, 0.0, 0.1804], ["Si", 0.5027, 0.75, 0.1804], ["Ge", 0.7472, 0.5, 0.1804], ["Si", 0.1223, 0.125, 0.1353], ["Ge", 0.3778, 0.375, 0.1353], ["Si", 0.1223, 0.625, 0.1353], ["Ge", 0.3778, 0.875, 0.1353], ["Si", 0.6223, 0.125, 0.1353], ["Ge", 0.8778, 0.375, 0.1353], ["Si", 0.6223, 0.625, 0.1353], ["Ge", 0.8778, 0.875, 0.1353], ["Si", 0.0018, 0.0037, 0.0907], ["Ge", 0.241, 0.2548, 0.0882], ["Si", 0.001, 0.5072, 0.0891], ["Ge", 0.2541, 0.7467, 0.0912], ["Si", 0.4926, 0.0085, 0.0927], ["Ge", 0.7474, 0.2451, 0.0912], ["Si", 0.5023, 0.4981, 0.0872], ["Ge", 0.7447, 0.7523, 0.0892], ["Si", 0.1093, 0.38, 0.0406], ["Ge", 0.4047, 0.1604, 0.0461], ["Si", 0.1374, 0.8849, 0.05], ["Ge", 0.3857, 0.6338, 0.0406], ["Si", 0.6131, 0.3534, 0.0445], ["Ge", 0.8897, 0.1384, 0.0438], ["Si", 0.6072, 0.8794, 0.0489], ["Ge", 0.8882, 0.6452, 0.0424], ["Si", 0.9802, 0.2767, 0.9839], ["Ge", 0.2854, 0.0049, 0.0101], ["Si", 0.0299, 0.7718, 0.0001], ["Ge", 0.2214, 0.539, 0.0001], ["Si", 0.5639, 0.2676, 0.9746], ["Ge", 0.7214, 0.0253, 0.0114], ["Si", 0.4865, 0.7836, 0.9953], ["Ge", 0.7655, 0.4808, 0.0136], ["O", 0.8722, 0.0636, 0.7337], ["Al", 0.0187, 0.6794, 0.5912], ["O", 0.4089, 0.9088, 0.8867], ["O", 0.457, 0.0927, 0.5818], ["Sm", 0.8551, 0.3051, 0.8102], ["O", 0.0107, 0.774, 0.638], ["Al", 0.6383, 0.6123, 0.9334], ["Al", 0.08, 0.0715, 0.6319], ["Al", 0.3224, 0.8753, 0.5192], ["O", 0.8092, 0.2436, 0.5061], ["O", 0.744, 0.4487, 0.6487], ["O", 0.4538, 0.1471, 0.8709], ["O", 0.2227, 0.0323, 0.868], ["O", 0.7539, 0.726, 0.6407], ["Al", 0.7902, 0.2415, 0.9178], ["Sm", 0.875, 0.777, 0.8729], ["Al", 0.2252, 0.5716, 0.6825], ["O", 0.0804, 0.3122, 0.946], ["O", 0.3044, 0.1109, 0.7953], ["Al", 0.3746, 0.453, 0.6125], ["O", 0.2498, 0.7054, 0.6462], ["O", 0.3792, 0.3118, 0.5883], ["O", 0.8674, 0.3407, 0.8833], ["O", 0.2386, 0.4613, 0.6397], ["Al", 0.5141, 0.5529, 0.6897], ["O", 0.3296, 0.3967, 0.8713], ["Sm", 0.2246, 0.8782, 0.9165], ["Al", 0.1937, 0.3947, 0.8376], ["Al", 0.7166, 0.051, 0.755], ["O", 0.373, 0.6914, 0.7781], ["O", 0.1084, 0.4842, 0.7073], ["Sm", 0.5717, 0.0013, 0.9173], ["Al", 0.6075, 0.7935, 0.6401], ["O", 0.8598, 0.6708, 0.8109], ["Sm", 0.5057, 0.8526, 0.7404], ["Al", 0.1629, 0.1062, 0.8218], ["O", 0.6556, 0.3158, 0.9353], ["O", 0.9032, 0.1642, 0.9515], ["O", 0.1582, 0.7104, 0.7167], ["O", 0.2883, 0.2906, 0.4971], ["O", 0.8536, 0.563, 0.706], ["O", 0.6224, 0.8487, 0.5867], ["O", 0.8946, 0.2919, 0.5774], ["Al", 0.1597, 0.6617, 0.8549], ["O", 0.9464, 0.7865, 0.5561], ["Al", 0.9484, 0.9514, 0.7673], ["O", 0.7585, 0.9548, 0.9604], ["O", 0.0017, 0.4236, 0.7861], ["O", 0.9376, 0.4449, 0.4834], ["Sm", 0.2463, 0.4982, 0.5208], ["Sm", 0.0597, 0.3582, 0.6199], ["Al", 0.3831, 0.0285, 0.8398], ["Al", 0.3617, 0.5318, 0.7712], ["O", 0.1926, 0.1727, 0.6168], ["O", 0.7162, 0.1297, 0.8879], ["Sm", 0.2482, 0.0834, 0.7247], ["O", 0.9062, 0.9837, 0.8867], ["O", 0.1277, 0.5929, 0.4641], ["Al", 0.6283, 0.3559, 0.6268], ["O", 0.9226, 0.8107, 0.7434], ["Sm", 0.5386, 0.3396, 0.8637], ["O", 0.3011, 0.8958, 0.7356], ["Al", 0.9022, 0.9984, 0.9424], ["O", 0.529, 0.7081, 0.6785], ["O", 0.4336, 0.2706, 0.9516], ["O", 0.8515, 0.9104, 0.812], ["O", 0.1356, 0.2502, 0.8447], ["O", 0.39, 0.1365, 0.6704], ["O", 0.2399, 0.4307, 0.783], ["Sm", 0.2581, 0.2196, 0.9166], ["O", 0.8352, 0.3057, 0.7272], ["O", 0.088, 0.232, 0.7321], ["O", 0.3716, 0.5712, 0.5756], ["O", 0.6204, 0.6157, 0.4659], ["O", 0.9939, 0.8751, 0.9633], ["Al", 0.6232, 0.5304, 0.7855], ["O", 0.5549, 0.7503, 0.9494], ["O", 0.307, 0.7349, 0.4925], ["O", 0.0782, 0.0235, 0.7844], ["O", 0.674, 0.8898, 0.8682], ["Al", 0.7764, 0.0158, 0.8504], ["O", 0.9776, 0.176, 0.6558], ["O", 0.6383, 0.3102, 0.5716], ["Sm", 0.8358, 0.8896, 0.605], ["O", 0.145, 0.7195, 0.8026], ["Sm", 0.9625, 0.4886, 0.9155], ["O", 0.6486, 0.5439, 0.9828], ["Al", 0.2418, 0.7704, 0.7617], ["O", 0.7501, 0.12, 0.8054], ["Al", 0.764, 0.2135, 0.5633], ["Al", 0.2868, 0.7009, 0.59], ["Al", 0.9398, 0.1937, 0.7103], ["Al", 0.5465, 0.1109, 0.6796], ["O", 0.7235, 0.0667, 0.5796], ["Al", 0.1115, 0.3805, 0.749], ["Al", 0.1379, 0.8082, 0.6693], ["O", 0.5799, 0.9617, 0.654], ["O", 0.4793, 0.4862, 0.8039], ["Sm", 0.9936, 0.6228, 0.7564], ["O", 0.8745, 0.3867, 0.9763], ["O", 0.2216, 0.0517, 0.9588], ["O", 0.522, 0.5447, 0.8992], ["O", 0.1525, 0.6491, 0.565], ["O", 0.2776, 0.5001, 0.9487], ["O", 0.6098, 0.1245, 0.9818], ["O", 0.0916, 0.3849, 0.5477], ["Al", 0.3601, 0.5326, 0.9025], ["O", 0.6948, 0.4162, 0.8152], ["O", 0.5089, 0.4595, 0.643], ["Al", 0.5807, 0.0004, 0.5942], ["O", 0.4623, 0.4483, 0.4965], ["O", 0.0731, 0.7494, 0.8891], ["O", 0.4295, 0.9707, 0.4936], ["O", 0.9586, 0.9743, 0.4941], ["O", 0.6266, 0.2264, 0.6568], ["O", 0.6983, 0.894, 0.7501], ["O", 0.1129, 0.6614, 0.9789], ["Al", 0.7636, 0.4317, 0.7062], ["Al", 0.7826, 0.7838, 0.7787], ["O", 0.0117, 0.9998, 0.5876], ["O", 0.1118, 0.5117, 0.8627], ["Sm", 0.4956, 0.758, 0.8465], ["O", 0.31, 0.6673, 0.8762], ["O", 0.6335, 0.6925, 0.787], ["O", 0.4609, 0.9195, 0.8071], ["O", 0.17, 0.9362, 0.5093], ["O", 0.3307, 0.842, 0.5733], ["O", 0.3779, 0.8805, 0.9805], ["O", 0.7878, 0.6212, 0.9121], ["Sm", 0.475, 0.2515, 0.5269], ["Al", 0.0299, 0.9148, 0.5406], ["Al", 0.3499, 0.1705, 0.6157], ["O", 0.9482, 0.5512, 0.6132], ["Al", 0.9475, 0.346, 0.527], ["O", 0.6228, 0.4911, 0.7276], ["O", 0.1351, 0.9683, 0.6717], ["O", 0.367, 0.5358, 0.7129], ["Al", 0.8323, 0.5898, 0.6497], ["O", 0.6052, 0.1237, 0.4743], ["O", 0.5742, 0.0822, 0.7335], ["O", 0.1164, 0.1342, 0.4613]]}, "definitions": "The barrier for holes is the channel's valence edge less the insulator's, and that for electrons is the insulator's conduction edge less the channel's. By our own rule, the glass's valence edge passes over one filled level for every 20 anions, which in oxides usually puts it 0.2 to 0.7 eV under the highest, and with nitrogen can put it further. Its conduction edge passes over up to as many empty levels that are spread over fewer than ten atoms.", "run_times": ["r²SCAN and HSE06 on the channel's crystal in our DFT code (8 atoms): 40 s on 16 vCPUs (AMD EPYC).", "melt, quench and vibrations of the glass with PET-MAD, 6 runs (115 atoms): 1,391 to 3,081 s each on 4 vCPUs (AMD EPYC, Intel Xeon).", "r²SCAN relaxation of the glass in our DFT code, 6 runs (115 atoms): 122 to 533 s each on 16 vCPUs (AMD EPYC, Intel Xeon).", "levels of the glass in our DFT code, once with HSE06 and twice with dielectric-dependent PBE0, 6 runs (115 atoms): 347 to 653 s each on 16 vCPUs (Intel Xeon).", "melt and quench of the insulator on the channel with PET-MAD, 10 runs (229 atoms): 768 to 1,662 s each on 16 vCPUs (AMD EPYC, Intel Xeon).", "r²SCAN relaxation of the stack in our DFT code, 10 runs (229 atoms): 138 to 386 s each on 16 vCPUs (AMD EPYC, Intel Xeon)."]}